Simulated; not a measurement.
{"formula": "BaGaSn", "space_group": "P6_3/mmc", "property": "plasma frequency and Fermi velocity", "method": {"name": "r²SCAN", "program": "The DFT code and BoltzTraP2 26.3.1", "known_error": "In our tests on 28 metals, its plasma frequencies missed the measured ones by 13% in the median and were mostly too high, most of all in the magnets Fe and FeSn, at 1.7 and 2.6 times the measured."}, "notes": ["BoltzTraP2 interpolated the bands from 320 irreducible k-points. The sums over the Fermi surface are at 300 K, without spin–orbit coupling. The plasma frequency is Drude's, unscreened. All electrons are taken to have one mean free path λ, which isn't calculated. Correlations that make electrons heavier are left out."], "caution": "The crystal's structure or ground state is in some doubt; see the notes after the results.", "values": {"plasma_frequency_eV": 2.52, "rms_fermi_velocity_1e5_m_per_s": 4.08, "resistivity_times_mean_free_path_1e-16_ohm_m2": 33.1, "lowest_plasma_frequency_eV": 2.44, "highest_plasma_frequency_eV": 2.68, "resistivity_times_mean_free_path_along_best_axis_1e-16_ohm_m2": 32.0, "resistivity_times_mean_free_path_along_worst_axis_1e-16_ohm_m2": 33.7}, "structure": {"cell": {"a": 4.619, "c": 20.735}, "sites": [["Ba", "2a", 0, 0, 0], ["Ba", "2b", 0, 0, 0.25], ["Ga", "4f", "1/3", "2/3", 0.1475], ["Sn", "4f", "1/3", "2/3", 0.6161]], "relaxed_in": "r²SCAN", "starting_structure": "a calculated one from the Alexandria database"}, "ground_state": {"method": "r²SCAN", "program": "dft", "energy_above_hull_meV_per_atom": 0, "magnetic_order": "none"}, "notes_on_the_results": {"notes": ["The plasma frequency is 2.44 eV in the ab plane and 2.68 along c, with a root mean square of 2.52. On their own k-mesh, these sums have 0.47 states per eV and atom at the Fermi level.", "The resistivity times λ is 33.7 × 10⁻¹⁶ Ω m² in the ab plane and 32.0 along c, with a harmonic mean of 33.1.", "The remaining notes are on the crystal's structure and ground state.", "Learned potentials relaxed some other structures of this formula and put them higher, and DFT didn't calculate them, so one may still be lower."]}, "run_times": {"this_property": ["r²SCAN single point with band energies (12 atoms, 162 k-points, bands at 28 k-points): 30 s on 4 vCPUs (AMD EPYC).", "r²SCAN single point with band energies, 6 runs (12 atoms, 162 k-points): from 16 s (bands at 72 k-points) to 34 s (bands at 320 k-points) on 16 vCPUs (AMD EPYC), summing to 2.5 min.", "BoltzTraP2, band interpolation and Boltzmann transport, 4 runs (12 atoms): from 3 s (7 bands, 28 irreducible k-points) to 4 s (7 bands, 320 irreducible k-points) on 4 vCPUs (AMD EPYC), summing to 14 s.", "Together these used 43 vCPU-minutes."]}}